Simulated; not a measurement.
{"formula": "PbSe", "space_group": "Fm-3m", "property": "relaxed structure and ground state", "method": {"name": "vdW-DF2", "program": "VASP 6.6.1", "in_general": "The crystal is relaxed with density functional theory in VASP, a plane-wave PAW code, using vdW-DF2, a nonlocal van der Waals functional, with spin. DFT starts from a learned potential's guess (PET-MAD or PET-OMat) where that lies near the starting structure, and from the starting structure too where the guess goes far. A few collinear magnetic orders are tried wherever a moment survives, and the relaxation keeps the starting symmetry unless such an order lowers it. All this is at 0 K, for perfectly ordered crystals, without zero-point energy, spin–orbit coupling or a Hubbard U. VASP gives the energies, forces and stresses, and our own optimiser moves the atoms and the cell, with the stress corrected for the finite cutoff.", "caveats": ["Spin–orbit coupling, which is left out, may narrow or close this gap. In our tests on 186 insulators with lead, pooled over methods from PBE and r²SCAN to hybrids and G₀W₀, it took 0.3 eV off the gap in the median, and up to 1.4."]}, "values": {"volume_Å3_per_atom": 32.94, "density_g_per_cm3": 7.21, "formation_energy_eV_per_atom": -0.636, "band_gap_eV": 0.66, "least_direct_gap_eV": 0.66, "magnetic_order": "none"}, "structure": {"cell": {"a": 6.411}, "sites": [["Pb", "4a", 0, 0, 0], ["Se", "4b", 0.5, 0.5, 0.5]], "relaxed_in": "vdW-DF2", "starting_structure": "a measured one from the Crystallography Open Database", "before_relaxation": {"space_group": "Fm-3m", "cell": {"a": 6.121}, "sites": [["Pb", "4a", 0, 0, 0], ["Se", "4b", 0.5, 0.5, 0.5]]}}, "measured": ["Measured at 298 K: a = 6.121 Å (Noda et al., Acta Crystallographica C, 1987; COD 9011360). The relaxed volume is 14.9% larger."], "notes_on_the_results": {"notes": ["Relaxed PbSe: space group Fm-3m, 2 atoms in the primitive cell, 32.94 Å³ per atom, 7.21 g/cm³", "Neighbours: Pb has 6 Se at 3.21 Å [PbSe₆ octahedron]. Se has 6 Pb at 3.21 Å.", "Formation energy: −0.636 eV per atom, from fcc Pb (space group Fm-3m) and trigonal Se (space group P3_121).", "Magnetism: no moments survive from a start with parallel spins.", "Band gap (vdW-DF2): 0.66 eV, direct, at L. Spin–orbit coupling, which is left out, may narrow or close this gap. In our tests on 186 insulators with lead, pooled over methods from PBE and r²SCAN to hybrids and G₀W₀, it took 0.3 eV off the gap in the median, and up to 1.4."]}, "run_times": {"this_calculation": ["VASP, vdW-DF2 single point (2 atoms, 4×4×4 k-mesh, spin-polarised, light settings): 20 s on 16 vCPUs (AMD EPYC).", "The learned potential PET-OMat, finite-difference Hessian to precondition DFT's relaxation, 2 runs (2 atoms): 8 s each on 4 vCPUs.", "VASP, vdW-DF2 relaxation, 2 runs (2 atoms, 3 steps): 41 s (7×7×7 k-mesh) and 73 s (5×5×5 k-mesh) on 16 vCPUs (AMD EPYC).", "VASP, vdW-DF2 single point with band energies (2 atoms, 5×5×5 k-mesh, bands at 60 k-points): 26 s on 16 vCPUs (AMD EPYC).", "Together these used 44 vCPU-minutes."]}}